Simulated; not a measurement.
{"series": "The residual resistivity of amorphous Co–Al", "what_changes": "the share of Al", "about": "These values are gathered from the members' own records, and the series may have further members that aren't given here. A pair of members is compared in the methods that have both. The methods disagree on it if two put it in opposite orders, each by more than any stated margin, and it's otherwise too close to tell if one is within that margin. Signs are counted likewise. A percentage is null where the mean size is within the margin. Agreement between methods doesn't show that they're right.", "quantities": [{"quantity": "the residual resistivity, in µΩ·cm", "methods_and_checks": ["The Kubo–Greenwood formula on plane-wave DFT in VASP, with our own extrapolation from an added scattering rate η to none, in three glasses of about 140 atoms that a learned potential quenched, with their atoms at rest after relaxations by a learned potential and then PBEsol. The cells' scatter leaves a value unsure by several per cent or more, in all the methods alike, so close members' order is unsure. We haven't tested the size of the glass's cell, or the speed of its quench. This method missed its lab check on glasses. r²SCAN (or PBEsol, for one with moments) was off by a factor of 1.5 on average, where our limit for passing is 1.35, against the measured resistivities of 14 amorphous alloys of transition metals with Si, Al or N. It was too low for 12 of them, and sevenfold too low for the richest in Si. It also put two of Ti with Si in the wrong order, among three pairs that differ only in composition. All were of two elements, only one had N, and none had Cu, Ru, Rh, Ir, B, C, O or two transition metals."], "members": [{"member": "35.0 at.% Al", "note": "Its moments began parallel, and its electrons' spins never flip. Unaligned moments or spin–orbit coupling could raise the value. r²SCAN tends to overestimate metals' moments. A glass has some crystalline order, by its bonds' orientations or its Bragg peaks.", "PBEsol": 109.0, "r²SCAN": 94.2, "LDA": 119.0}, {"member": "50.0 at.% Al", "note": "Its moments began parallel, and its electrons' spins never flip. Unaligned moments or spin–orbit coupling could raise the value. r²SCAN tends to overestimate metals' moments.", "PBEsol": 170.0, "r²SCAN": 191.0, "LDA": 167.0}, {"member": "65.0 at.% Al", "note": "Its moments began parallel, and its electrons' spins never flip. Unaligned moments or spin–orbit coupling could raise the value. r²SCAN tends to overestimate metals' moments.", "PBEsol": 200.0, "r²SCAN": 233.0, "LDA": 195.0}, {"member": "80.0 at.% Al", "r²SCAN": 137.0, "PBEsol": 129.0, "LDA": 127.0}], "agreement": {"margin": 10.0, "all methods": {"on_each_member's_sign": {"agree": 4, "disagree": 0}, "on_each_pair's_order": {"agree": 5, "disagree": 0, "too_close_to_tell": 1}}, "r²SCAN against PBEsol": {"on_each_member's_sign": {"agree": 4, "disagree": 0}, "on_each_pair's_order": {"agree": 6, "disagree": 0}, "mean_difference": 11.8, "mean_absolute_difference_as_percent_of_the_mean_size": 12.6, "mean_absolute_difference_in_changes_between_members_as_percent_of_their_mean_size": 49.8}, "LDA against PBEsol": {"on_each_member's_sign": {"agree": 4, "disagree": 0}, "on_each_pair's_order": {"agree": 5, "disagree": 0, "too_close_to_tell": 1}, "mean_difference": 0.0, "mean_absolute_difference_as_percent_of_the_mean_size": 3.3, "mean_absolute_difference_in_changes_between_members_as_percent_of_their_mean_size": 14.6}}}]}